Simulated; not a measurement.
{"formula": "MgS", "space_group": "R3m", "property": "Bader charges", "method": {"name": "r²SCAN, with Bader's analysis of the density", "program": "our DFT code", "known_error": "In our tests on over 100 crystals, our DFT code's and VASP's mean charges of an element differed by 0.01 e in the median, and by about 0.3 e at most, in perchlorates, where our DFT code's match a calculation with all the electrons."}, "notes": ["A Bader charge is not an oxidation state: in a salt it's usually smaller, and in an alloy it also counts how the atoms share the space.", "Our own script averages the atoms' charges, and gives any maximum of the density on a bond between two like atoms of a non-metal or metalloid to those atoms.", "The remaining notes are on the crystal's structure and ground state.", "The gap in r²SCAN is typically 20 to 30% too narrow, by our tests."], "values": {"mean_charges_e": {"Mg": 1.68, "S": -1.68}, "mean_basin_volumes_Å3": {"Mg": 6.3, "S": 39.0}}, "structure": {"cell": {"a": 4.015, "c": 39.012}, "sites": [["Mg", "3a", 0, 0, 0], ["Mg", "3a", 0, 0, 0.1662], ["Mg", "3a", 0, 0, 0.4164], ["Mg", "3a", 0, 0, 0.5831], ["S", "3a", 0, 0, 0.1033], ["S", "3a", 0, 0, 0.3536], ["S", "3a", 0, 0, 0.5201], ["S", "3a", 0, 0, 0.937]], "relaxed_in": "r²SCAN", "starting_structure": "a calculated one from the Alexandria database"}, "ground_state": {"method": "r²SCAN", "program": "our DFT code", "energy_above_hull_meV_per_atom": 27, "magnetic_order": "none"}, "notes_on_the_results": {"notes": ["The remaining notes are on the crystal's structure and ground state.", "The crystal lies 27 meV per atom above another structure of this formula, a measured one (COD 9008672) in space group Fm-3m."]}, "run_times": {"this_property": ["Our DFT code, r²SCAN single point with Bader charges (8 atoms, 256 k-points): 9 s on 4 vCPUs (AMD EPYC)."]}}